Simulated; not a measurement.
{"formula": "Zn(O2)Cl2", "space_group": "P-1", "property": "relaxed structure and formation energy", "method": {"name": "r²SCAN+rVV10", "program": "dft", "known_error": "On layered crystals in our tests, it missed measured formation enthalpies by 0.08 eV per atom and volumes by 1.9% on average. Its competing phases and elements may have used any of our builds. Put on one zero, their energies agreed within 0.13 meV per atom in nine of ten, but about one magnetic run in fifty ended in another state."}, "notes": ["The hull is built from a list of measured and predicted phases of these elements, in the same method. Most of those were relaxed by a learned potential and then loosely by DFT, which in a few left the potential's cell as it was.", "The formation energy is relative to hcp Zn, Cl₂ molecules and O₂ molecules.", "Our list of phases has no other structure of this formula, so none was compared.", "Its gap is called direct or indirect in the zone of the magnetic cell, which is twice as large as the crystal's primitive cell and folds its bands.", "Where the moments lie on non-metals, the gap in r²SCAN+rVV10 can be far narrower than a hybrid functional's.", "r²SCAN+rVV10 can choose the wrong magnetic order, or give one to a crystal that really has none."], "values": {"formation_energy_eV_per_atom": -0.865, "energy_above_hull_meV_per_atom": 16, "cohesive_energy_eV_per_atom": 2.87, "band_gap_eV": 3.08, "gap_is_direct": false, "least_direct_gap_eV": 3.12, "density_g_per_cm3": 2.88, "volume_Å3_per_atom": 19.4, "magnetic_order": "antiferromagnetic", "kind_of_order_is_decided_in_this_method": true, "net_moment_μB_per_formula_unit": 0.0, "dimensions_of_bonding": 2, "is_polar": false, "nearest_neighbours_Å": {"O–O": 1.21, "Zn–Cl": 2.45}, "neighbours": {"Zn": "6 Cl (4 at 2.45 and 2 at 2.46 Å) [ZnCl₆ octahedron]", "Cl": "3 Zn (2 at 2.45 and 1 at 2.46 Å)", "O": "1 O at 1.21 Å"}, "shortest_distances_of_other_pairs_Å": {"Zn–Zn": 3.52}, "lowest_mixture_of_other_formulas": [{"formula": "ZnCl2", "space_group": "P4_2/nmc", "share_of_atoms": 0.6, "formation_energy_eV_per_atom": -1.424, "structure_is_from": "the Materials Project"}, {"formula": "O2", "space_group": "C2/m", "share_of_atoms": 0.4, "formation_energy_eV_per_atom": -0.068, "structure_is_from": "the Materials Project"}], "energy_above_that_mixture_meV_per_atom": 16}, "structure": {"cell": {"a": 3.519, "b": 3.528, "c": 9.017, "alpha": 92.68, "beta": 91.81, "gamma": 119.64}, "sites": [["Zn", "1a", 0, 0, 0], ["Cl", "2i", 0.3615, 0.6994, 0.1518], ["O", "2i", 0.089, 0.1163, 0.4506]], "relaxed_in": "r²SCAN+rVV10", "before_relaxation": {"source": "a calculated one from the Alexandria database", "space_group": "C2/m", "cell": {"a": 6.253, "b": 3.589, "c": 10.312, "beta": 90.32}, "sites": [["Zn", "2a", 0, 0, 0], ["Cl", "4i", 0.3332, 0, 0.8672], ["O", "4i", 0.0431, 0, 0.5539]]}}, "notes_on_the_results": {"notes": ["DFT reaches this structure both by itself and after a learned potential has taken the relaxation's first steps. No distortion of lower symmetry was looked for, except any that an order of spins or orbitals brings, so the crystal may be unstable against one.", "The crystal's relaxation began in space group C2/m with 5 atoms in the primitive cell, and didn't keep that symmetry.", "Through its 6 Cl, Zn shares edges with 6 Zn. That count leaves out O.", "The strongest bonds, judged by their lengths, form layers and separate O₂ groups, and the shortest contact between those is O–O at 2.89 Å. That joins two of one kind of part, and not parts of different kinds."]}, "run_times": {"relaxation_and_ground_state": ["The learned potential PET-MAD, first guess at the structure, which DFT may not use (5 atoms): 9 s on 4 vCPUs (AMD EPYC).", "r²SCAN+rVV10 single point, 14 runs: from 5 s (5 atoms, 72 k-points, light settings) to 13 s (5 atoms, 98 k-points, spin-polarised) on 4 vCPUs (Intel Xeon), summing to 2.0 min.", "r²SCAN+rVV10 single point, 5 runs (spin-polarised, light settings): from 6 s (20 atoms, 24 k-points) to 12 s (20 atoms, 32 k-points) on 16 vCPUs (Intel Xeon), summing to 36 s.", "r²SCAN+rVV10 relaxation, 6 runs (spin-polarised): from 7 s (10 atoms, 48 k-points, 2 steps) to 25 s (10 atoms, 192 k-points, 7 steps) on 16 vCPUs (Intel Xeon), summing to 96 s.", "r²SCAN+rVV10 relaxation, 2 runs (5 atoms, spin-polarised): 11 s (72 k-points, 2 steps) and 20 s (48 k-points, 7 steps) on 4 vCPUs (Intel Xeon).", "r²SCAN+rVV10 single point with band energies, 3 runs (10 atoms, 192 k-points, spin-polarised): from 9 s (bands at 15 k-points) to 18 s (bands at 172 k-points) on 16 vCPUs (Intel Xeon), summing to 44 s.", "Together these used 58 vCPU-minutes."]}}